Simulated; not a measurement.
{"formula": "KBr", "space_group": "Fm-3m", "property": "sound speeds, the Debye temperature, and rough estimates of the thermal conductivity", "method": {"name": "Christoffel's equation for sound, starting from the crystal as relaxed in AM05", "program": "VASP 6.6.1", "run_in": "AM05", "by_quantity": ["Debye temperature, longitudinal speed of sound, transverse speed of sound: AM05, from the elastic constants"], "in_general": "The elastic constants, from strained cells in the ground state's own method, give the speeds and the Debye temperature. Cahill's model gives the conductivity of a glass, and Slack's formula a rough one for the crystal, with no scattering calculated and the anharmonicity guessed from Poisson's ratio. In our test on 51 measured crystals, with r²SCAN's elastic constants, Slack's was typically off by a factor of 2.6, either way. The ground state's own program gives the stresses. Our own scripts fit the elastic constants to them, and apply the published formulas."}, "structure": {"cell": {"a": 6.666}, "sites": [["K", "4a", 0, 0, 0], ["Br", "4b", 0.5, 0.5, 0.5]], "relaxed_in": "AM05", "starting_structure": "a measured one from the Crystallography Open Database"}, "values": {"longitudinal_sound_speed_of_a_polycrystal_in_km/s": 2.91, "shear_sound_speed_of_a_polycrystal_in_km/s": 1.67, "Debye_mean_of_the_sound_speeds_in_km/s": 1.82, "highest_sound_speed_in_any_direction_in_km/s": 3.29, "lowest_sound_speed_in_any_direction_in_km/s": 1.41, "acoustic_impedance_of_a_polycrystal_in_MRayl": 7.8, "Debye_temperature_from_the_elastic_constants_in_K": 163, "least_lattice_thermal_conductivity_at_300_K_by_Cahill's_model_in_W/(m_K)": 0.31, "lattice_thermal_conductivity_at_300_K_by_Slack's_formula_in_W/(m_K)": 2.4}, "notes_on_the_results": {"notes": ["Sound, from the elastic constants by VASP's AM05: in a polycrystal 2.91 km/s lengthwise and 1.67 in shear, from a bulk modulus of 12.8 GPa, a shear modulus of 7.4 GPa and a density of 2.67 g/cm³. Its acoustic impedance is 7.8 MRayl.", "The three waves' speeds in km/s are 3.29, 1.41 and 1.41 along a. Over all directions they range from 1.41 to 3.29.", "Debye temperature: 163 K, from a mean speed of 1.82 km/s, which is over the single crystal's directions and weights the slowest waves most.", "Cahill's model gives 0.31 W/(m K) at 300 K for the conductivity that its lattice would have as a glass, which is roughly the least that it could have.", "Slack's formula gives 2.4 W/(m K) at 300 K, for 2 atoms in the primitive cell and a Grüneisen parameter of 1.54, which is only guessed from Poisson's ratio, 0.26. No scattering of phonons was calculated."]}, "run_times": {"this_calculation": ["The learned potential PET-OMat, finite-difference Hessian to precondition DFT's relaxation, 2 runs (2 atoms): 1 s each on 4 vCPUs (AMD EPYC).", "VASP, AM05 relaxation in a fixed cell for the elastic constants, 2 runs (2 atoms, 6×6×6 k-mesh, 1 step): 11 to 12 s each on 16 vCPUs (Intel Xeon).", "Together these used 6.3 vCPU-minutes."]}}